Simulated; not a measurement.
{"formula": "AgNiInF6", "space_group": "P-31c", "property": "lattice thermal conductivity", "of": {"temperature_K": 600}, "method": {"name": "the phonons' Boltzmann equation with three-phonon, four-phonon and isotope scattering but none by spins, and wave-like tunnelling between branches, on forces from r²SCAN+U", "program": "The DFT code, phono3py 4.13 and FourPhonon 1.3, with our own scripts for the force constants", "known_error": "In our tests near 300 K, some in PBEsol, crystals that were too anharmonic for this method or had imaginary modes came out at 0.3 to 4 times the measured value."}, "notes": ["The crystal is taken as perfectly ordered, and any mixing of its elements on one kind of site, as in a solid solution, would usually lower the conductivity, and greatly if their masses differ widely.", "The forces are those of the antiferromagnetic state that was calculated, at 0 K. Heat that the spins carry is left out, and so is their scattering of phonons. That scattering would lower the lattice's part, above all where the spins are disordered. In our test at 300 K, MnF₂, MnO and MnTe, and NiO and Fe₂O₃ with a U, came out at 0.7 to 1.4 times their measured conductivities, but Cr₂O₃ at 3.4 times.", "Wavevectors q are in the reciprocal axes of the conventional cell.", "The remaining notes are on the crystal's structure and ground state.", "In our tests on five chlorides and bromides, the gap in r²SCAN with a U was up to 1.5 eV too narrow. We have tested no fluoride, whose gap may be several eV too narrow.", "r²SCAN+U can choose the wrong magnetic order, or give one to a crystal that really has none."], "caution": "Some of these results are doubtful; see the notes after them.", "structure": {"cell": {"a": 5.473, "c": 10.052}, "sites": [["Ag", "2b", 0, 0, 0], ["Ni", "2c", "1/3", "2/3", 0.25], ["In", "2d", "2/3", "1/3", 0.25], ["F", "12i", 0.0103, 0.3723, 0.1417]], "relaxed_in": "r²SCAN+U (U = 2.4 eV on Ni)", "starting_structure": "a calculated one from the Alexandria database"}, "values": {"conductivity_W_per_m_K": null}, "ground_state": {"method": "r²SCAN+U", "program": "dft", "energy_above_hull_meV_per_atom": 39, "magnetic_order": "antiferromagnetic", "kind_of_order_is_decided_in_this_method": false}, "notes_on_the_results": {"notes": ["The conductivity isn't settled, since in displacements as large as thermal motion's at 600 K the cubic forces are 31.9% of the harmonic ones, and we trust force constants of the lattice at rest only up to 30%. The fitted force constants give no imaginary phonon.", "Its phonons' widths are on average 9.9% of their frequencies, where we trust this perturbation theory only up to 8%. Without four-phonon scattering, whose calculated rates are unsure once they are so high, the mean width would be 6.2%. The solution itself came to 0.92 W/(m K), as a mean over directions. That and the figures below may be far off, and count as no values. In our tests, crystals that were too anharmonic mostly came out at 0.4 to 0.9 times their measured conductivities, but CuI at 4 times. The force constants were fitted to the forces in 78 randomly displaced supercells, with Born charges found by perturbation theory with PBEsol+U, on the crystal as relaxed in that, with a U of 6.2 eV on Ni.", "By direction, the solution came to 1.07 W/(m K) in the plane of a and b, and 0.61 along c.", "The heat capacity is 2.75 MJ/(m³ K). In displacements as large as classical thermal motion's, the cubic forces are 32% of the harmonic ones. The strongest bonds set that figure, which says little of a loosely held atom. Over all the modes, most of which carry little heat, the phonons' widths are on average 9.9% of their frequencies, and would be 6.2% without four-phonon scattering. Four-phonon collisions make 29% of the scattering of those that carry the heat.", "Half of the heat is carried by phonons below 40 cm⁻¹, and nine tenths below 180, in a spectrum that reaches 490 and whose widest gap runs from 238 to 291. Half is carried by free paths of over 2.6 nm, in modes that hold 1.6% of the heat capacity. Half is carried by phonons that are faster than 1.6 km/s, and half by those that live longer than 1.7 ps. These medians follow whichever modes still carry the heat, so more scattering can raise them.", "By frequency, in steps of 50 cm⁻¹ from zero, the shares of the heat are 61, 20, 6, 5, 1, 0, 1 and 2%, with 4% above 400. By branch, counted from the lowest at each wavevector, the first 6 carry 14, 22, 20, 9, 6 and 4%, and the other 48 together 26%.", "These are the 8 modes with the largest shares of the heat on this mesh of 405 wavevectors, each with its number of equivalent wavevectors, its frequency, speed and lifetime, and their joint share: branch 3 at q = (1/9, 0, 0), ×6, 36 cm⁻¹, 4.5 km/s, 4.2 ps, 7.6%; branch 2 at q = (1/9, 0, 1/5), ×12, 19 cm⁻¹, 2.0 km/s, 7.8 ps, 4.9%; branch 2 at q = (1/9, 0, 0), ×6, 17 cm⁻¹, 2.1 km/s, 8.1 ps, 3.4%; branch 1 at q = (1/9, 0, 1/5), ×12, 16 cm⁻¹, 1.6 km/s, 7.6 ps, 2.8%; branch 1 at q = (1/9, 0, 0), ×6, 12 cm⁻¹, 1.4 km/s, 13 ps, 2.2%; branch 3 at q = (0, 0, 1/5), ×2, 19 cm⁻¹, 2.8 km/s, 10 ps, 2.2%; branch 2 at q = (1/9, 1/9, 0), ×6, 27 cm⁻¹, 2.0 km/s, 7.7 ps, 2.1%; branch 2 at q = (2/9, −1/9, 1/5), ×6, 26 cm⁻¹, 1.8 km/s, 10 ps, 2.0%. The modes nearest Γ also stand for the longer waves that the mesh misses, so their shares, and those of the lowest frequencies, depend on the mesh. The four-phonon rates are sampled at random, so the lifetime and share of a mode that is scattered mostly that way can be far off.", "It would be 23% higher without four-phonon scattering, the same with one isotope of each element, and the same by relaxation times. Tunnelling between modes gives 47% of it, or 0.43 W/(m K), which is left out of the shares of the heat above. Our own correction for the longest sound waves, which phono3py's mesh samples poorly, gives 6% of the conductivity. In grains of 100 nm, whose walls scatter every phonon, it is 0.88 W/(m K), or 96% as much. That includes 0.43 W/(m K) of tunnelling, which was calculated again with the walls' scattering added to the modes' widths. Of the heat in those grains, tunnelling aside, half is carried below 43 cm⁻¹ and nine tenths below 186, and the lowest three branches carry 53%. With tunnelling, the conductivity within such a grain is 1.03 W/(m K) along a, 1.03 along b and 0.59 along c. Tunnelling isn't calculated again for the mean values without four-phonon scattering and with one isotope of each element, but is held at 0.43 W/(m K).", "By the fitted force constants, the lowest optical mode at Γ is 46 cm⁻¹, moving the atoms mostly perpendicular to c, with 41% of its kinetic energy on In, 39% on F and 20% on Ni; and the lowest mode of the waves that double the cell, at A, is 28 cm⁻¹, moving the atoms mostly perpendicular to c, with 31% of its kinetic energy on In, 31% on F, 23% on Ag and 16% on Ni. Under 40 cm⁻¹ the fit can be off by tens of cm⁻¹, and can hide a weak instability. A mode can be low because its atoms are heavy, so these shares needn't show which atom is held most loosely.", "At 600 K its phonons are strongly damped. Heat then also shifts their frequencies, which is left out, and can change the value by a third or more.", "A separate calculation of its harmonic spectrum, by frozen waves, found no imaginary mode at its own wavevectors.", "The remaining notes are on the crystal's structure and ground state.", "The magnetic order is undecided, since the lowest states are too close to rank with confidence.", "The gap depends on the order: in r²SCAN+U and on the same k-points, another state, with a net moment of 2.0 μB per formula unit, has a gap that is 0.06 eV narrower."]}, "run_times": {"this_property": ["Drawing of randomly displaced supercells: 3 s on 4 vCPUs (AMD EPYC).", "r²SCAN+U single point, 82 runs (spin-polarised): from 14 s (54 atoms, 6 k-points) to 72 s (90 atoms, 2×2×2 k-mesh) on 16 vCPUs (AMD EPYC), summing to 48 min.", "PBEsol+U single point, 2 runs (18 atoms, spin-polarised): 18 s (48 k-points) and 30 s (196 k-points) on 4 vCPUs (AMD EPYC).", "PBEsol+U relaxation (18 atoms, 48 k-points, spin-polarised, 7 steps): 30 s on 4 vCPUs (AMD EPYC).", "PBEsol+U single point with band energies, 3 runs (18 atoms, 196 k-points, spin-polarised): from 20 s (bands at 35 k-points) to 20 s (bands at 27 k-points) on 16 vCPUs (AMD EPYC), summing to 60 s.", "PBEsol+U DFPT permittivity and Born charges with their ground state (18 atoms, 75 k-points, further k-points of its own for the field's response, spin-polarised): 87 s on 16 vCPUs (AMD EPYC).", "phono3py and FourPhonon, phonon Boltzmann transport with three-phonon scattering and randomly sampled four-phonon processes, after a fit of force constants to given forces (18 atoms, 405 three-phonon q-points): 3.4 min on 16 vCPUs (AMD EPYC).", "Together these used 14 vCPU-hours."]}}